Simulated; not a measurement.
{"formula": "Rb3Zn2MnF9", "space_group": "P-3m1", "property": "band gap", "method": {"name": "HSE06, without phonons or spin–orbit coupling", "program": "dft"}, "notes": ["Whether the gap is direct is judged in the zone of the magnetic cell, which is twice as large as the crystal's primitive cell and folds its bands.", "Excitations within a partly filled d shell can absorb light far below this gap.", "The remaining notes are on the crystal's structure and ground state.", "r²SCAN+U can choose the wrong magnetic order, or give one to a crystal that really has none."], "structure": {"cell": {"a": 5.869, "c": 7.191}, "sites": [["Rb", "1a", 0, 0, 0], ["Rb", "2d", "1/3", "2/3", 0.3318], ["Zn", "2d", "1/3", "2/3", 0.8371], ["Mn", "1b", 0, 0, 0.5], ["F", "3e", 0.5, 0, 0], ["F", "6i", 0.1701, 0.8299, 0.6715]], "relaxed_in": "r²SCAN+U (U = 1.7 eV on Mn)", "starting_structure": "a calculated one from the Alexandria database"}, "values": {"band_gap_eV": 4.8, "gap_type": "indirect", "least_direct_gap_eV": 4.9, "sizes_of_the_largest_moments_within_atomic_spheres_μB": {"Mn": 4.28}}, "ground_state": {"method": "r²SCAN+U", "program": "dft", "energy_above_hull_meV_per_atom": 0, "band_gap_eV": 3.63, "magnetic_order": "antiferromagnetic"}, "notes_on_the_results": {"on_the_method": {"known_error": "We have no test on such salts of divalent manganese, and in our tests on ten ionic halides without moments, to which it gave 4 to 6 eV, HSE06 was 1.1 to 2.6 eV narrower than the measured band gap."}}, "run_times": {"this_property": ["HSE06 single point with band energies (30 atoms, 16 k-points, bands at 4 k-points, spin-polarised): 2.2 min on 16 vCPUs (Intel Xeon)."]}}